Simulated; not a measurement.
{"formula": "Ge(SO3)2", "space_group": "P2_1/c", "property": "point defect", "of": {"defect": "Sb on Ge's site"}, "method": {"name": "r²SCAN supercell at one k-point, searched from several starting structures in PBEsol, relaxed in VASP, given its energies by single points in our DFT code, corrected for its size, and set against HSE06's band edges", "program": "VASP 6.6.1 for the supercells' structures, with our DFT code for their energies, our DFT code for the band edges and the permittivity, and pydefect 0.10.1 for the correction", "known_error": "Twenty donors' levels were 0.15 eV from measured ones on average, but the seven deeper than 0.1 eV were 0.4 off and the worst 1.4; formation energies were 0.5 eV off for Schottky and Frenkel pairs, nearly all in halides, and a like calculation of neutral oxygen vacancies was 0.8 eV off. All those tests but the oxygen vacancies' had VASP's energies for the supercells, and not our DFT code's. The cells weren't relaxed again in our DFT code, which would usually change the energies only slightly. A capture's relaxation and emission peak are more sensitive to that."}, "notes": ["Charges from +1 to −1 were calculated, in a supercell of 72 atoms whose images lie 9.8 Å apart. There, at one mean-value k-point, away from Γ, VASP relaxed twelve defect structures with PBEsol, and then, with r²SCAN, the best at each charge that the defect held. A relaxation stops, often at its first step in the second functional, once it is predicted to gain under 4 meV more in the first or 8 meV in the second, and that gain is counted. One that runs out of steps may have up to 50 meV left. The size correction (after Kumagai and Oba) uses a static permittivity of 6.0 to 8.7 by axis.", "The remaining notes are on the crystal's structure and ground state.", "The gap in r²SCAN is typically 20 to 30% too narrow, by our tests."], "caution": "Some of these results are doubtful; see the notes after them.", "structure": {"cell": {"a": 4.907, "b": 6.643, "c": 8.67, "beta": 123.88}, "sites": [["Ge", "2a", 0, 0, 0], ["S", "4e", 0.32, 0.1866, 0.8086], ["O", "4e", 0.206, 0.0934, 0.2457], ["O", "4e", 0.2771, 0.1717, 0.9733], ["O", "4e", 0.3035, 0.7152, 0.5857]], "relaxed_in": "r²SCAN", "starting_structure": "a guess, made by putting other elements into another crystal's structure, and relaxing or resizing it with learned potentials"}, "values": {"host_band_gap_eV": 5.07, "stable_charges": [1, -1], "transition_levels": [{"charges": "+1/-1", "above_valence_band_eV": 3.06, "below_conduction_band_eV": 2.01}], "formation_energy_with_fermi_level_at_valence_band_top_eV": {"+1": -0.95, "0": 2.4, "-1": 5.17}, "formation_energy_with_fermi_level_in_mid_gap_eV": 1.58, "growth_for_these_energies": {"favours_the_defect": "most", "chemical_potentials_from_elements_at_0_K_eV": {"Sb": -1.97, "Ge": -2.19}, "in_equilibrium_with": ["the phases into which the crystal would decompose, in its place", "elemental S", "solid GeO₂ from the Materials Project", "solid Ge(SO₄)₂ from our own calculations", "solid Sb₂(SO₄)₃ from OQMD"]}, "capture_of_a_carrier": {"charge_before": -1, "captures": "hole", "zero_phonon_line_eV": 2.77, "relaxation_energy_eV": null, "mean_phonon_energy_meV": null, "huang_rhys_factor": null, "classical_barrier_to_nonradiative_capture_eV": null, "emission_peak_if_radiative_eV": null, "emission_width_at_300_K_eV": null}}, "ground_state": {"method": "r²SCAN", "program": "our DFT code", "energy_above_hull_meV_per_atom": 32, "magnetic_order": "none"}, "notes_on_the_results": {"notes": ["Aligned by the mean electrostatic potential, HSE06's valence-band top lies 0.72 eV below r²SCAN's, and its conduction-band bottom 0.35 eV above r²SCAN's, whose gap is 4.00 eV with the supercell's settings. Unless it is said below, a deep level stays put while those edges move, so its depth changes by that edge's shift.", "The formation energies and levels are from single points in our DFT code with r²SCAN, at the same k-point, on the structures that VASP relaxed: the perfect cell's and the defect's at charges of +1, 0 and −1. The elements' energies are our DFT code's too, as the chemical potentials are. The structures, the spins, the orbitals that decide which states count and the relaxation that follows a capture are VASP's. So are r²SCAN's own gap and band edges above, and the energy by which the perfect crystal traps a carrier, which therefore compares only roughly with the energies here.", "The level (+1/−1) takes more than one electron at once (negative U), and there the charge 0 lies 0.30 eV higher.", "At a charge of +1, it has 6 O at 1.97 Å, where Ge had 6 O at 1.89 Å. At a charge of −1, it has 5 O at 2.10 to 2.27 Å, where Ge had 6 O at 1.89 Å (of which 1 O is now 2.57 Å away), and one O atom has moved 1.0 Å away from the defect's site.", "These energies put the crystal 32 meV per atom above its competing phases of other formulas, so it is taken as level with them, which narrows the chemical potentials' range or fixes them.", "At a charge of −1 the defect can capture a hole from the valence-band top, which frees 2.77 eV. The energy that the atoms then give to phonons is uncertain, since before they move the captured carrier may lie partly in a band, so it isn't given, and nor is what follows from it. Any error in HSE06's gap passes into these energies. This capture is at the level (0/−1), 2.77 eV above the valence-band top and 2.30 eV below the conduction-band bottom. That isn't among the levels above, since the state at a charge of 0 misses being stable by 0.30 eV where it comes nearest. In that state, with one unpaired electron and 32% of the atoms' spin on one Sb, it has 6 O at 2.11 Å, where Ge had 6 O at 1.89 Å. The hole is taken from its band's edge, though by this method it first traps itself in this crystal, by 1.32 eV, which would lower the zero-phonon line by as much.", "O₂ is taken as no richer than at 1000 K and 1 bar, and all else is at 0 K. With the Fermi level less than 0.95 eV above the valence-band top its energy is below zero, so it would form until it had pushed the Fermi level back.", "Only the nearest neighbours are listed, so longer bonds may be left out. HSE06 often makes so wide a gap too narrow, by a few tenths of an eV or, in the widest, by over 2 eV, so levels may lie further from one edge or both than is given, and one just inside the true gap may be missed. The edges' error also passes into the formation energies of charged states, and of those with a shallow or localised carrier."]}, "run_times": {"this_property": ["Our DFT code, r²SCAN single point (18 atoms, 48 k-points): 13 s on 4 vCPUs (Intel Xeon).", "Our DFT code, HSE06 single point with band energies (18 atoms, 24 k-points, bands at 1 k-point): 39 s on 16 vCPUs (AMD EPYC).", "Our DFT code, r²SCAN single point with band energies (18 atoms, 72 k-points, bands at 4 k-points): 13 s on 4 vCPUs (AMD EPYC).", "Our DFT code, r²SCAN DFPT Γ-point phonons, permittivity and Born charges with their ground state (18 atoms, 48 k-points, further k-points of its own for the field's response): 35 s on 16 vCPUs (AMD EPYC).", "pydefect, finite-size charge corrections, 12 runs: 2 to 3 s each on 4 vCPUs (AMD EPYC), summing to 26 s.", "Our DFT code, r²SCAN single point, 4 runs (72 atoms, 1 k-point): from 17 s (charged cell) to 30 s (spin-polarised) on 4 vCPUs (Intel Xeon), summing to 87 s.", "Its runs, timed or not, include those on the perfect crystal, and any on an element, but not those behind its hull of competing phases."]}}